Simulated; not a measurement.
{"formula": "MgGeTeO6", "space_group": "P-31c", "property": "relaxed structure and formation energy", "method": {"name": "r²SCAN", "program": "dft", "known_error": "On oxides and halides in our tests, it missed measured formation enthalpies by 0.07 eV per atom and volumes by 1% on average. Its competing phases and elements may have used one too. Put on one zero, their energies agreed within 0.13 meV per atom in nine of ten, but about one magnetic run in fifty ended in another state."}, "notes": ["A learned potential took the relaxation's first steps, and DFT finished it. No distortion of lower symmetry was looked for, except any that an order of spins or orbitals brings, so the crystal may be unstable against one.", "The values with spin–orbit coupling rest on a further run, with no atom moved. All the others leave it out.", "The hull is built from a list of measured and predicted phases of these elements, in the same method. Most of those were relaxed by a learned potential and then loosely by DFT, which in a few left the potential's cell as it was.", "Our list of phases has no other structure of this formula, so none was compared.", "The gap in r²SCAN is typically 20 to 30% too narrow, by our tests."], "structure": {"cell": {"a": 4.969, "c": 9.096}, "sites": [["Mg", "2b", 0, 0, 0], ["Ge", "2c", "1/3", "2/3", 0.25], ["Te", "2d", "2/3", "1/3", 0.25], ["O", "12i", 0.0045, 0.359, 0.1354]], "relaxed_in": "r²SCAN", "before_relaxation": {"source": "a calculated one from the Alexandria database", "space_group": "P-31c", "cell": {"a": 5.035, "c": 9.242}, "sites": [["Mg", "2b", 0, 0, 0], ["Ge", "2c", "1/3", "2/3", 0.25], ["Te", "2d", "2/3", "1/3", 0.25], ["O", "12i", 0.0043, 0.3592, 0.1352]]}}, "values": {"formation_energy_eV_per_atom": -1.792, "energy_above_hull_meV_per_atom": 0, "cohesive_energy_eV_per_atom": 4.56, "band_gap_eV": 3.54, "gap_is_direct": false, "least_direct_gap_eV": 3.64, "density_g_per_cm3": 5.47, "volume_Å3_per_atom": 10.81, "magnetic_order": "none", "formation_energy_with_spin_orbit_eV_per_atom": -1.784, "band_gap_with_spin_orbit_eV": 3.55, "least_direct_gap_with_spin_orbit_eV": 3.65, "dimensions_of_bonding": 3, "is_polar": false, "nearest_neighbours_Å": {"Ge–O": 1.9, "Te–O": 1.93, "Mg–O": 2.16}, "neighbours": {"Mg": "6 O at 2.16 Å [MgO₆ octahedron]", "Ge": "6 O at 1.90 Å [GeO₆ octahedron, angles 83 to 93°]", "Te": "6 O at 1.93 Å [TeO₆ octahedron, angles 82 to 93°]", "O": "1 Ge at 1.90 Å, 1 Te at 1.93 Å (Ge–O–Te 97°) and 1 Mg at 2.16 Å"}, "shortest_distances_of_other_pairs_Å": {"Mg–Ge": 3.66}, "lowest_mixture_of_other_formulas": [{"formula": "MgTeO4", "space_group": "P2/c", "share_of_atoms": 0.667, "formation_energy_eV_per_atom": -1.775, "structure_is_from": "the Materials Project"}, {"formula": "GeO2", "space_group": "P4_2/mnm", "share_of_atoms": 0.333, "formation_energy_eV_per_atom": -1.818, "structure_is_from": "the Materials Project"}], "energy_above_that_mixture_meV_per_atom": -3}, "notes_on_the_results": {"notes": ["Through its 6 O, Mg shares corners with 6 Ge and 6 Te. Through its 6 O, Ge shares edges with 3 Te, and corners with 6 Mg. Through its 6 O, Te shares edges with 3 Ge, and corners with 6 Mg.", "The formation energy is relative to hcp Mg, diamond Ge, trigonal Te and O₂ molecules.", "The relaxed crystal is itself among the listed phases, one from Alexandria.", "No moments survive from a start with parallel spins.", "The band gap is indirect, from a point near k = (0.61, −0.31, 0.42) to Γ. The least direct gap lies at Γ. Here k is in the reciprocal axes of the conventional cell."]}, "run_times": {"relaxation_and_ground_state": ["The learned potential PET-MAD, first guess at the structure, which DFT may not use (18 atoms): 8 s on 4 vCPUs (AMD EPYC).", "r²SCAN single point, 3 runs (18 atoms): from 5 s (48 k-points) to 20 s (256 k-points) on 4 vCPUs (Intel Xeon), summing to 42 s.", "r²SCAN relaxation (18 atoms, 75 k-points, 6 steps): 7 s on 4 vCPUs (AMD EPYC 9R45).", "r²SCAN single point with band energies, 3 runs (18 atoms, 75 k-points): from 5 s (bands at 14 k-points) to 14 s (bands at 55 k-points) on 4 vCPUs (Intel Xeon), summing to 30 s.", "r²SCAN+SOC single point with band energies (18 atoms, 48 k-points, bands at 10 k-points): 15 s on 4 vCPUs (Intel Xeon 6975P-C).", "Together these used 6.8 vCPU-minutes."]}}